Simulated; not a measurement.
{"formula": "FePdF6", "space_group": "R-3", "property": "band gap", "method": {"name": "HSE06, without phonons or spin–orbit coupling", "program": "dft", "known_error": "In our tests on 44 magnetic insulators of 3d metals, HSE06 missed the measured gap, mostly an edge of absorption, by 0.7 eV on average, and was usually too wide."}, "notes": ["The least direct gap is taken within one spin.", "HSE06's band edges were sought on its k-mesh, at points where the ground state's bands lie at or near their edges, and where its own levels pointed to a narrower gap. So a place that symmetry doesn't fix is usually taken from those bands, and is only rough.", "HSE06 can hold up moments and open a false gap in a compound that is really a metal, as many with one d electron or a mixed valence are.", "Coordinates of k are in the reciprocal axes of the conventional cell.", "The remaining notes are on the crystal's structure and ground state.", "r²SCAN+U can choose the wrong magnetic order, or give one to a crystal that really has none."], "caution": "The crystal's structure or ground state is in some doubt; see the notes after the results.", "structure": {"cell": {"a": 5.029, "c": 13.822}, "sites": [["Fe", "3a", 0, 0, 0], ["Pd", "3b", 0, 0, 0.5], ["F", "18f", 0.0077, 0.3644, 0.7478]], "relaxed_in": "r²SCAN+U (U = 2.5 eV on Fe)", "starting_structure": "a calculated one, made by putting other elements into a structure from the Materials Project or the Crystallography Open Database and relaxing it with the learned potential PET-OMat"}, "values": {"band_gap_eV": 2.08, "gap_type": "indirect", "valence_top_at": "zone-boundary point k = (0.5, 0, 0.5)", "conduction_bottom_at": "zone-boundary point k = (0, 0.5, 1)", "least_direct_gap_eV": 2.26, "least_direct_gap_at": "near k = (0.33, −0.32, 0.52)", "sizes_of_the_largest_moments_within_atomic_spheres_μB": {"Fe": 4.05, "Pd": 0.6}}, "ground_state": {"method": "r²SCAN+U", "program": "dft", "energy_above_hull_meV_per_atom": 45, "band_gap_eV": 0.49, "magnetic_order": "ferrimagnetic", "kind_of_order_is_decided_in_this_method": false}, "notes_on_the_results": {"notes": ["Both edges belong to the minority spin.", "The remaining notes are on the crystal's structure and ground state.", "The magnetic order is undecided, since the states that were compared may fill their orbitals differently.", "A distortion to a lower symmetry strains the crystal by up to 2.6% and shifts atoms by up to 0.08 Å, which is averaged out in the structure that is given."]}, "run_times": {"this_property": ["HSE06 single point with band energies (8 atoms, 80 k-points, bands at 7 k-points, spin-polarised): 20 s on 16 vCPUs (AMD EPYC)."]}}